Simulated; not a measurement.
{"formula": "LaZnAsO", "space_group": "P4/nmm", "property": "point defect", "of": {"defect": "N on O's site"}, "method": {"name": "HSE06 supercell at one k-point, with the atoms held where r²SCAN left them after a search in PBEsol, and corrected for its size", "program": "VASP 6.6.1, with our DFT code for the band gap and the permittivities, and pydefect 0.10.1 for the correction", "known_error": "Only two deep acceptors' levels were checked, which were 0.06 and 0.13 eV deeper than measured."}, "notes": ["Charges from +1 to −1 were calculated, in a supercell of 64 atoms whose images lie 11.6 Å apart. There, at one mean-value k-point, away from Γ, VASP relaxed nine defect structures with PBEsol, and then, with r²SCAN, the best at each charge that the defect held. A relaxation stops, often at its first step in the second functional, once it is predicted to gain under 4 meV more in the first or 8 meV in the second, and that gain is counted. One that runs out of steps may have up to 50 meV left. The size correction (after Kumagai and Oba) uses a static permittivity of 20 to 26 by axis.", "Only the nearest neighbours are listed, so longer bonds may be left out.", "A shallow level's depth isn't the hybrid's own, since the model takes its mass and permittivity from the study in r²SCAN."], "caution": "Some of these results are doubtful; see the notes after them.", "values": {"host_band_gap_eV": 1.31, "stable_charges": [0, -1], "transition_levels": [{"charges": "0/-1", "above_valence_band_eV": 0.01, "below_conduction_band_eV": 1.29, "kind": "shallow acceptor"}]}, "structure": {"origin_choice": 2, "cell": {"a": 4.09, "c": 9.109}, "sites": [["La", "2c", 0.25, 0.25, 0.3662], ["Zn", "2a", 0.75, 0.25, 0], ["As", "2c", 0.25, 0.25, 0.8314], ["O", "2b", 0.75, 0.25, 0.5]], "relaxed_in": "r²SCAN", "starting_structure": "a calculated one from the Materials Project"}, "ground_state": {"method": "r²SCAN", "program": "our DFT code", "energy_above_hull_meV_per_atom": 0, "magnetic_order": "none"}, "notes_on_the_results": {"notes": ["VASP then ran HSE06 on two of the defect's structures and on the perfect cell, with the atoms held. Those are the states that were stable in r²SCAN or might become so, and the hybrid hasn't tested any other charge. The valence-band top is the perfect cell's highest level, moved by r²SCAN's step from its k-point to the true top, and the gap of 1.3 eV is HSE06's by our DFT code.", "As the Fermi level rises through the gap, the defect's charge goes from 0 to −1. (0/−1) is shallow: no deeper state of its hole was found, and a hydrogen-like model with a calculated band mass of 0.64 free-electron masses binds it by roughly 0.015 eV. No positive state was found to be stable in the gap.", "Counting from the valence-band top, the study from r²SCAN's energies, in the same gap, has (0/−1) shallow, about 0.015 eV from the valence-band top by a hydrogen-like model.", "At a charge of −1, it has 4 La at 2.33 Å and 4 O at 2.93 Å, where O had 4 La at 2.38 Å and 4 O at 2.89 Å.", "In HSE06 some of the charge is in a band at a charge of 0, so that state is left out.", "These further numbers aren't settled. A state at a charge of 0 isn't counted, since some of the charge is in a band. If it is counted, then by HSE06's own states, at 0 and −1, (0/−1) lies 0.13 eV above the valence-band top. The energy of so spread a hole depends on the cell. At its one k-point, the perfect crystal's highest filled level lies 0.09 eV below the valence-band top, and the hole gains up to 0.11 eV by exchange with itself.", "The remaining notes are on the crystal's structure and ground state.", "At its size, the gap in r²SCAN is typically 20 to 40% too narrow, by our tests, and can be under half the real one."]}, "run_times": {"this_property": ["Our DFT code, r²SCAN single point (8 atoms, 64 k-points): 7 s on 4 vCPUs (AMD EPYC).", "Our DFT code, HSE06 single point with band energies (8 atoms, 147 k-points, bands at 3 k-points): 74 s on 16 vCPUs (AMD EPYC).", "Our DFT code, r²SCAN single point with band energies (8 atoms, 128 k-points, bands at 4 k-points): 8 s on 4 vCPUs (AMD EPYC).", "Our DFT code, r²SCAN DFPT Γ-point phonons, permittivity and Born charges with their ground state (8 atoms, 144 k-points, 1,152-point k-mesh for the density and further k-points of its own for the field's response): 57 s on 16 vCPUs (AMD EPYC).", "pydefect, finite-size charge corrections, 9 runs: 2 to 3 s each on 4 vCPUs (AMD EPYC), summing to 21 s.", "Its runs, timed or not, include those on the perfect crystal, and the semilocal search for the defect's structures."]}}